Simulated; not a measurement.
{"formula": "C12H14N2O4SZn", "space_group": "P-1", "property": "Bader charges", "method": {"name": "r²SCAN+rVV10, with Bader's analysis of the density", "program": "our DFT code", "known_error": "In our tests on over 100 crystals, our DFT code's and VASP's mean charges of an element differed by 0.01 e in the median, and by about 0.3 e at most, in perchlorates, where our DFT code's match a calculation with all the electrons."}, "notes": ["Sites are numbered by element in the order of the structure's list, and are given only where an element's atoms differ by 0.05 e or more.", "A Bader charge is not an oxidation state: in a salt it's usually smaller, and in an alloy it also counts how the atoms share the space.", "Our own script averages the atoms' charges, and gives any maximum of the density on a bond between two like atoms of a non-metal or metalloid to those atoms.", "The remaining notes are on the crystal's structure and ground state.", "In a crystal of molecules, the gap in r²SCAN+rVV10 was typically 35 to 45% narrower than by G₀W₀ in our tests."], "structure": {"cell": {"a": 7.171, "b": 9.531, "c": 10.947, "alpha": 114.02, "beta": 96.45, "gamma": 105.31}, "sites": [["N", "2i", 0.0878, 0.3287, 0.3817], ["N", "2i", 0.2506, 0.4581, 0.6488], ["H", "2i", 0.0223, 0.7426, 0.9484], ["H", "2i", 0.1047, 0.8698, 0.7926], ["H", "2i", 0.1459, 0.6286, 0.1234], ["H", "2i", 0.1652, 0.1421, 0.7772], ["H", "2i", 0.2756, 0.0303, 0.009], ["H", "2i", 0.2285, 0.0268, 0.1649], ["H", "2i", 0.2301, 0.4698, 0.0231], ["H", "2i", 0.2711, 0.4317, 0.8255], ["H", "2i", 0.3065, 0.0563, 0.7196], ["H", "2i", 0.3982, 0.649, 0.1692], ["H", "2i", 0.394, 0.6782, 0.4046], ["H", "2i", 0.4233, 0.9655, 0.1022], ["H", "2i", 0.481, 0.7912, 0.6147], ["H", "2i", 0.5123, 0.7167, 0.9761], ["Zn", "2i", 0.0724, 0.2241, 0.5162], ["C", "2i", 0.0026, 0.2525, 0.2464], ["C", "2i", 0.0495, 0.324, 0.1612], ["C", "2i", 0.1918, 0.4802, 0.2167], ["C", "2i", 0.2232, 0.4802, 0.438], ["C", "2i", 0.2464, 0.561, 0.1279], ["C", "2i", 0.2798, 0.5584, 0.3581], ["C", "2i", 0.3078, 0.5551, 0.5884], ["C", "2i", 0.3219, 0.5169, 0.7842], ["C", "2i", 0.344, 0.0517, 0.1119], ["C", "2i", 0.4375, 0.7148, 0.6645], ["C", "2i", 0.4542, 0.6744, 0.8665], ["C", "2i", 0.4857, 0.2232, 0.194], ["O", "2i", 0.03, 0.826, 0.3174], ["O", "2i", 0.2225, 0.8955, 0.5362], ["O", "2i", 0.261, 0.1089, 0.4602], ["O", "2i", 0.2862, 0.1245, 0.8082], ["S", "2i", 0.2421, 0.9292, 0.4099]], "relaxed_in": "r²SCAN+rVV10", "starting_structure": "a measured one from the Crystallography Open Database"}, "values": {"mean_charges_e": {"N": -1.35, "H": 0.15, "Zn": 1.33, "C": 0.16, "O": -1.34, "S": 2.59}, "charges_of_unlike_sites_e": {"H1": 0.06, "H2": 0.12, "H3": 0.06, "H4": 0.61, "H5": 0.04, "H6": 0.04, "H7": 0.02, "H8": 0.09, "H9": 0.61, "H10": 0.07, "H11": 0.11, "H12": 0.06, "H13": 0.14, "H14": 0.13, "C1": 0.53, "C2": -0.02, "C3": 0.01, "C4": 0.52, "C5": -0.03, "C6": -0.01, "C7": 0.51, "C8": 0.54, "C9": -0.03, "C10": -0.01, "C11": -0.03, "C12": 0.0, "O1": -1.38, "O2": -1.35, "O3": -1.37, "O4": -1.25}, "mean_basin_volumes_Å3": {"N": 12.9, "H": 5.8, "Zn": 10.6, "C": 9.8, "O": 17.1, "S": 13.5}}, "ground_state": {"method": "r²SCAN+rVV10", "program": "our DFT code", "energy_above_hull_meV_per_atom": 181, "magnetic_order": "none"}, "notes_on_the_results": {"notes": ["The remaining notes are on the crystal's structure and ground state.", "Its volume ends 6% smaller than in the measured structure from which it began. The calculation leaves out thermal and zero-point expansion."]}, "run_times": {"this_property": ["Our DFT code, r²SCAN+rVV10 single point with Bader charges (68 atoms, 72 k-points): 68 s on 16 vCPUs (Intel Xeon)."]}}